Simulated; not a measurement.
{"title": "F• breaking the last Si–Si back bond of (*Si)SiF₃, on Si(111), with one F on each top Si atom (after 2 F₂)", "sort": "a radical's attack on the last back bond", "process": "chemical etching, by neutral molecules or atoms in a vacuum, with no ions, light or solvent", "equation": "(*Si)SiF₃ + F(g) → *Si• + SiF₄(g)", "notation": "A star marks an atom that is bound to the rest of the solid, a dot a dangling bond, and (g) one molecule or atom in the gas.", "surface": "Si(111), with one F on each top Si atom. The surface had already been through (*Si)₃SiF + F₂(g) → (*Si)₂SiF₂ + *SiF. Then came (*Si)₂SiF₂ + F₂(g) → (*Si)SiF₃ + *SiF. Each earlier step gave the lowest such product that a search found, whatever its barrier. A freer search of one of those steps ended with another bond broken, and the search for this step didn't start from that form, whatever its energy.", "molecules": ["F, fluorine atom"], "series": [{"series": "A radical breaks one of a surface atom's bonds (the surface: Si(111), with one F on each top Si atom; the site: 1; the bond: to *Si (a back bond); the atom's end groups: F₃; the atom's bonds to the solid: 1; the atom that the radical attacks: the reacting one; the earlier steps: 2 × F₂)", "what_changes": "the etchant", "here": "F"}, {"series": "A radical breaks one of a surface atom's bonds (the etchant: F; the atom's end groups: F₃; the atom's bonds to the solid: 1; the atom that the radical attacks: the reacting one; the earlier steps: 2 × F₂; the kind of bond: one to the solid)", "what_changes": "the surface and its site", "here": "Si(111), with one F on each top Si atom; site 1; (*Si)SiF₃; bond to *Si (a back bond)"}, {"series": "A radical breaks one of a surface atom's bonds (the etchant: F; the surface: Si(111), with one F on each top Si atom; the site: 1; the atom's end groups at first: F; the atom that the radical attacks: the reacting one; the kind of bond: one to the solid; the earlier steps' gas: F₂)", "what_changes": "the number of earlier steps on that atom", "here": "2, (*Si)SiF₃, bond to *Si (a back bond)"}, {"series": "A radical breaks one of a surface atom's bonds (the etchant: X; the surface: Si(111), with one X on each top Si atom; the site: 1; the bond: to *Si (a back bond); the atom's end groups: X₃; the atom's bonds to the solid: 1; the atom that the radical attacks: the reacting one; the earlier steps: 2 × X₂)", "what_changes": "the halogen X", "here": "F"}], "method": {"slab": "The slab was cut from the bulk crystal, with 3 bilayers and an H-capped back. The lowest bilayer and its H are held. For this record DFT relaxed all but the 27 held atoms of the slab's 76 (Si₅₄H₉F₁₃), in a periodic cell of 11.53 by 11.53 Å at 120° (1.15 nm²) that is 25 Å high.", "dft": "Plane-wave PAW DFT, with a cutoff of 570 eV (around which the plane waves fade out), a 2×2 mesh of k-points shifted from Γ by 0.5 and 0.5 of a step, Gaussian smearing of 0.01 eV and a dipole correction. Each gas is one molecule in a box, at the same cutoff. Structures were converged on r²SCAN+rVV10's own forces, to 0.03 eV/Å unless a doubt says otherwise, by our optimiser, in which a learned potential only chooses the next point. Each energy is then a single point with a search for lower electronic states, magnetic ones included. The values in HSE06-D3(BJ), rev-vdW-DF2 and RPBE are such single points on r²SCAN+rVV10's structures, and not those methods' own minima or saddles. RPBE has no dispersion term, so can put a state that dispersion binds, as it does a large adsorbed molecule, far too high.", "search": "Paths were searched with the potential PET-MAD (PET-MAD-S 1.6, learned from r²SCAN without spin), with D3(BJ) added. From 1 choice of reacting atoms it relaxed 80 poses with the bonds half made, tried to climb from 1 of them to saddles, and drove the bonds from 10 other starts, and found 10 paths, repeats included. One of the lowest paths was then tried in DFT. A lower path, or another reaction altogether, may exist. Any barrier between the gas and the path's start wasn't searched for in DFT. Beside those counts, a second search from 21 new starts, with another learned potential, offered DFT one further path. Paths that begin after some other reaction were refused. The lowest product was also sought by a second search, from new starts.", "clusters": "A value “on a cluster” is the slab's in HSE06-D3(BJ), plus the named method's less HSE06-D3(BJ)'s on H9F4Si5, which is cut from each structure around the reacting atoms, with H on its 9 cut bonds. A gas is its own cluster. Those runs are the DFT code's, all-electron and scalar-relativistic, with the functionals in x2c-TZVPPall with added diffuse functions, and with no counterpoise correction. CCSD(T) is on restricted Hartree–Fock orbitals, with a frozen core and frozen natural orbitals, in x2c-TZVPPall, and MP2 adds the step to x2c-QZVPPall with diffuse functions, without extrapolating. Whatever the cluster leaves out, such as most of a molecule's binding by dispersion, stays the hybrid's. As a test of the cut, the change from r²SCAN+rVV10 to HSE06-D3(BJ) in the reaction energy differs by 0.15 eV between cluster and slab, or 3% of that value.", "zero_point_terms": "They are harmonic, from the vibrations of 9 atoms at and around the reacting bonds, with all the others held.", "warnings": "The optimiser's points go through the program's interface for dynamics, which can warn of a trajectory's energy whenever the search jumps to an unrelated structure. A real change of electronic state at a given structure shows against its single point, and is then listed as a doubt."}, "known_errors": ["For five abstractions of H from silanes and germane by H or Br atoms in the gas, whose measured activation energies are 0.03 to 0.22 eV, r²SCAN+rVV10 and HSE06-D3(BJ) gave no barrier, and CCSD(T) on r²SCAN+rVV10's paths was 67% too low, so all missed our mark. The highest step of one atom's removal didn't predict the measured activation energies of eight whole etches of Si and SiO₂, and missed our mark. Three of those, all by halogens or their atoms, had a stage for which no path to a stable product was found, and the other five were off by 0.8 eV on average (about 80%).", "In a random 44 steps with a whole barrier, a harder search from another seed moved that by a mean 0.04 eV (3%), and lowered no highest saddle by over 0.05 eV, but in two it found only a barrier 0.3 or 0.5 eV (5 or 48%) higher. Of eight with a partial or stray path, it lowered one by 1.05 eV (75% of those barriers' mean). Of 11 with no barrier, it gave a saddle in one. ", "Energies are electronic ones, extrapolated to no smearing, with no zero-point, thermal or entropy terms and no spin–orbit coupling. They hold for this slab and coverage, and the slab's size wasn't varied for this case.", "A surface that earlier steps prepared may not be in its lowest form. ", "The earlier steps leave the group in a pit, where its neighbours' new atoms can press on it, and its leaving relieves that strain. "], "doubts": ["Semilocal DFT spreads an unpaired electron too widely, which usually lowers a radical's barriers, and can remove them.", "The full, ordered layer is an idealised ending.", "In the surface before the step F74 lies 2.4 Å under Si46, where it may not get directly from the gas.", "Some of these results are doubtful; see the notes after them."], "reacting_bonds": {"mechanism_searched": "The radical binds to the reacting Si atom, and the bond parts. An attack on the bond's other atom is another step.", "site_and_mechanism": "directly", "bonds_to_form": ["Si46–F77"], "bonds_to_break": ["Si46–Si45"]}, "outcome": "No barrier was found along this path. DFT followed it downhill to the reacted state. It starts 0.17 eV below the reactants apart, with the gas's nearest atom 3.1 Å from one of the surface's. The step's largest rise is from the path's end to the products apart.", "values": [{"quantity": "barrier from the path's start to its end", "definition": "No saddle was found, in r²SCAN+rVV10. The other methods didn't test that.", "eV": {"r²SCAN+rVV10": 0.0}}, {"quantity": "largest rise", "definition": "Each method's own largest rise from one state to a later one, between the reactants and the products, among the states that it calculated. In r²SCAN+rVV10 it's from the path's end to the products apart.", "eV": {"r²SCAN+rVV10": 0.42, "CCSD(T) on a cluster": null, "HSE06-D3(BJ)": 0.34, "rev-vdW-DF2": 0.29, "RPBE": 0.0, "ωB97M-V on a cluster": null}, "agreement": "The slab's 3 methods with dispersion span 0.13 eV, or 31% of r²SCAN+rVV10's value.", "zero_point_term_to_add_eV": {"r²SCAN+rVV10": -0.02}}, {"quantity": "reaction energy", "definition": "The energy of the products apart less that of the reactants apart. It's negative where the step releases energy. The surface after was relaxed from this path's end, and may not be in its lowest form.", "eV": {"r²SCAN+rVV10": -4.75, "CCSD(T) on a cluster": -4.95, "HSE06-D3(BJ)": -4.7, "rev-vdW-DF2": -4.94, "RPBE": -5.47, "ωB97M-V on a cluster": -4.81}, "agreement": "The slab's 3 methods with dispersion agree on the sign, and span 0.24 eV, or 5% of r²SCAN+rVV10's value. RPBE, without dispersion, has the same sign as r²SCAN+rVV10.", "zero_point_term_to_add_eV": {"r²SCAN+rVV10": 0.05}}, {"quantity": "reaction energy before anything leaves", "definition": "The energy of the path's end less that of the reactants apart.", "eV": {"r²SCAN+rVV10": -5.17, "CCSD(T) on a cluster": null, "HSE06-D3(BJ)": -5.04, "rev-vdW-DF2": -5.23, "RPBE": -5.16, "ωB97M-V on a cluster": null}, "agreement": "The slab's 3 methods with dispersion agree on the sign, and span 0.19 eV, or 4% of r²SCAN+rVV10's value. RPBE, without dispersion, has the same sign as r²SCAN+rVV10.", "zero_point_term_to_add_eV": {"r²SCAN+rVV10": 0.07}}, {"quantity": "desorption energy of what leaves", "definition": "The energy of the products apart less that of the path's end. It includes the surface's relaxation afterwards, and no barrier to it was searched for.", "eV": {"r²SCAN+rVV10": 0.42, "CCSD(T) on a cluster": null, "HSE06-D3(BJ)": 0.34, "rev-vdW-DF2": 0.29, "RPBE": -0.31, "ωB97M-V on a cluster": null}, "agreement": "The slab's 3 methods with dispersion agree on the sign, and span 0.13 eV, or 31% of r²SCAN+rVV10's value. RPBE, without dispersion, has the opposite sign to r²SCAN+rVV10.", "zero_point_term_to_add_eV": {"r²SCAN+rVV10": -0.02}}], "notes": ["A separate search over sites and conformers found no product of this equation alone that lies more than 0.05 eV below this path's.", "CCSD(T) on a cluster gave no energy for the path's end. A closed shell or a doublet on the cluster can't stand for the slab's spin.", "ωB97M-V on a cluster gave no energy for the path's end. A closed shell or a doublet on the cluster can't stand for the slab's spin."], "states": {"about": "All of these are r²SCAN+rVV10's, unless a key names another method. An atom's number is its place in the cell, and a bonded neighbour is any atom within about 1.3 times the sum of the covalent radii, which at a saddle can be a mere contact. Energies count from the surface before the step, with any arriving gas far away. Bader's charges are left out where their basins were doubtful, and on a slab with covalent bonds between like atoms, where their signs can mislead. Löwdin's are on another scale, and are too positive by the electrons that their orbitals miss, as their mean shows. Atoms' moments are Hirshfeld's. A slab's gap and edges are those of the whole thin slab at its k-points, surface states and underside included, so they aren't the material's own. Those points omit Γ, so they can overstate even the slab's gap, and serve only to compare states. Where a molecule has no bound empty level, its LUMO is a state of its box. The dipole is the whole cell's, and is positive where its positive end is on top.", "in_order": [{"state": "the surface before the step", "is": "a minimum", "lengths_Å": {"Si46–Si45": 2.37}, "bonded_neighbours_Å": {"Si45": "Si48 2.34, Si54 2.34, Si46 2.37, Si30 2.47", "Si46": "F64 1.57, F75 1.58, F73 1.58, Si45 2.37"}, "loewdin_charges_e": {"Si45": -0.1, "Si46": 1.7, "mean of all atoms": 0.05}, "gap_eV": {"r²SCAN+rVV10": 1.43, "HSE06-D3(BJ)": 1.86}, "band_edges_from_the_vacuum_eV": {"r²SCAN+rVV10": {"highest_filled": -6.97, "lowest_empty": -5.55}, "HSE06-D3(BJ)": {"highest_filled": -7.37, "lowest_empty": -5.51}}, "dipole_e_Å": -1.26}, {"state": "the arriving gas", "is": "an atom of F", "bonded_neighbours_Å": {"F77": "none"}, "loewdin_charges_e": {"F77": 0.0, "mean of all atoms": 0.0}, "moments_muB": {"molecule": 1.0, "F77": 1.0}}, {"state": "the path's start", "is": "no minimum, but the point from which DFT's free relaxation began, as the potential's search placed it", "energy_eV": -0.17, "lengths_Å": {"Si46–F77": 3.47, "Si46–Si45": 2.38}}, {"state": "the path's end", "is": "a minimum", "energy_eV": -5.17, "lengths_Å": {"Si46–F77": 1.57, "Si46–Si45": 4.47}, "bonded_neighbours_Å": {"Si45": "Si48 2.31, Si54 2.32, Si30 2.32", "Si46": "F75 1.55, F64 1.56, F77 1.57, F73 1.57", "F77": "Si46 1.57"}, "loewdin_charges_e": {"Si45": 0.0, "Si46": 2.15, "F77": -0.47, "mean of all atoms": 0.05}, "moments_muB": {"cell": 1.0, "Si45": 0.52}, "gap_eV": {"r²SCAN+rVV10": 0.98, "HSE06-D3(BJ)": 1.33}, "dipole_e_Å": -1.06}, {"state": "the surface after the step", "is": "a minimum", "bonded_neighbours_Å": {"Si45": "Si48 2.32, Si54 2.32, Si30 2.32"}, "loewdin_charges_e": {"Si45": -0.01, "mean of all atoms": 0.05}, "moments_muB": {"cell": 1.0, "Si45": 0.53}, "gap_eV": {"r²SCAN+rVV10": 0.98, "HSE06-D3(BJ)": 1.34}, "band_edges_from_the_vacuum_eV": {"r²SCAN+rVV10": {"highest_filled": -6.59, "lowest_empty": -5.61}, "HSE06-D3(BJ)": {"highest_filled": -6.89, "lowest_empty": -5.55}}, "dipole_e_Å": -1.15}, {"state": "the leaving gas", "is": "a molecule of SiF₄", "lengths_Å": {"Si46–F77": 1.56}, "bonded_neighbours_Å": {"Si46": "F75 1.56, F77 1.56, F73 1.56, F64 1.56", "F77": "Si46 1.56"}, "loewdin_charges_e": {"Si46": 2.19, "F77": -0.47, "mean of all atoms": 0.06}, "homo_lumo_gap_eV": {"r²SCAN+rVV10": 10.51, "HSE06-D3(BJ)": 11.53}}]}, "structures": {"about": "Positions in Å of the reacting groups and the atoms that hold them, with the vacuum along +z. The minima and saddles are r²SCAN+rVV10's. The slab is periodic in its plane, so two bonded atoms may be printed a cell apart.", "the path's start": "Si30 3.88 2.26 11.62; Si45 3.98 2.04 14.08; Si46 4.03 3.24 16.14; Si48 5.90 0.80 14.57; Si54 1.92 1.05 14.57; F64 3.85 2.08 17.17; F73 2.82 4.24 16.32; F75 5.39 3.95 16.50; F77 3.96 4.15 19.49", "the path's end": "Si30 3.83 2.23 11.41; Si45 3.84 2.12 13.72; Si46 3.65 4.67 17.39; Si48 5.81 1.24 14.53; Si54 1.96 1.03 14.53; F64 2.78 4.87 18.67; F73 2.94 3.64 16.45; F75 5.06 4.16 17.78; F77 3.75 6.03 16.63"}, "notes_on_the_results": {"doubts": ["The program warned of the electronic state or energy of the path's end (changed spin)."]}, "run_times": ["search for the lowest product with the learned potential PET-MAD and D3(BJ), 4 runs (74 to 77 atoms): 136 to 275 s each on 16 vCPUs (AMD EPYC, Intel Xeon).", "r²SCAN+rVV10 relaxation, with the learned potential PET-MAD choosing the steps, 13 runs (72 to 77 atoms): 29 to 1,691 s each on 16 vCPUs (AMD EPYC, Intel Xeon).", "r²SCAN+rVV10 single point, with a search for lower electronic states, 15 runs (72 to 77 atoms): 42 to 589 s each on 16 vCPUs (AMD EPYC, Intel Xeon).", "r²SCAN+rVV10 relaxation of a molecule in the DFT code, with the learned potential PET-MAD choosing the steps, 4 runs (1 to 5 atoms): 16 to 37 s each on 8 vCPUs (AMD EPYC).", "r²SCAN+rVV10 single point of a molecule in the DFT code, with a search for lower electronic states, 4 runs (1 to 5 atoms): 18 to 39 s each on 8 vCPUs (AMD EPYC).", "relaxations with the learned potential PET-MAD and D3(BJ) (76 atoms): 216 s on 8 vCPUs (AMD EPYC).", "search for the step's paths with the learned potential PET-MAD and D3(BJ) (77 atoms): 343 s on 16 vCPUs (AMD EPYC).", "starts for a second search with the learned potential PET-MAD and D3(BJ) (77 atoms): 137 s on 8 vCPUs (AMD EPYC).", "searches for saddles and their ends with a learned potential, and not DFT (77 atoms): 57 s on one shared H100.", "single points on a second search's paths with the learned potential PET-MAD and D3(BJ) (77 atoms): 33 s on 4 vCPUs (Intel Xeon).", "r²SCAN+rVV10 search for saddles and their ends in the DFT code, with the learned potential PET-MAD choosing the steps (77 atoms): 2,117 s on 16 vCPUs (AMD EPYC).", "first guesses at the step's saddles with the learned potential PET-MAD and D3(BJ) (77 atoms): 91 s on 16 vCPUs (Intel Xeon).", "relaxations with a learned potential, and not DFT (72 atoms): 38 s on one shared H100.", "checks of the proposed structures with the learned potential PET-MAD and D3(BJ) (77 atoms): 31 s on 8 vCPUs (Intel Xeon).", "rev-vdW-DF2 single point of a molecule in the DFT code, with a search for lower electronic states, 2 runs (1 to 5 atoms): 17 s each on 8 vCPUs (AMD EPYC).", "RPBE single point of a molecule in the DFT code, with a search for lower electronic states, 2 runs (1 to 5 atoms): 8 to 10 s each on 8 vCPUs (AMD EPYC).", "HSE06-D3(BJ) single point of a molecule in the DFT code, with a search for lower electronic states, 2 runs (1 to 5 atoms): 10 to 16 s each on 8 vCPUs (AMD EPYC).", "rev-vdW-DF2 single point, with a search for lower electronic states (76 atoms): 44 s on 16 vCPUs (AMD EPYC).", "RPBE single point, with a search for lower electronic states (76 atoms): 36 s on 16 vCPUs (AMD EPYC).", "HSE06-D3(BJ) single point, with a search for lower electronic states (76 atoms): 15 s on one H200.", "rev-vdW-DF2 single points on 2 structures in the DFT code, with a search for lower electronic states (77 atoms): 307 s on 16 vCPUs (Intel Xeon).", "RPBE single points on 2 structures in the DFT code, with a search for lower electronic states (77 atoms): 147 s on 16 vCPUs (AMD EPYC).", "HSE06-D3(BJ) single points on 2 structures in the DFT code, with a search for lower electronic states (77 atoms): 36 s on one H200.", "r²SCAN+rVV10 force constants by finite differences in the DFT code, 3 runs (72 to 77 atoms): 359 to 1,014 s each on 16 vCPUs (AMD EPYC, Intel Xeon).", "r²SCAN+rVV10 force constants by finite differences in the DFT code, 2 runs (1 to 5 atoms): 24 to 86 s each on 8 vCPUs (AMD EPYC).", "single points of a molecule or a capped cluster in HSE06-D3(BJ), ωB97M-V, r²SCAN+rVV10, in a triple-zeta basis, in the DFT code, 4 runs (1 to 17 atoms): 3 to 26 s each on 8 vCPUs (AMD EPYC, Intel Xeon).", "CCSD(T) of a molecule or a capped cluster in a triple-zeta basis, with MP2 in a quadruple-zeta one, in the DFT code (17 atoms): 80 s on 16 vCPUs (AMD EPYC).", "CCSD(T) of a molecule or a capped cluster in a triple-zeta basis, with MP2 in a quadruple-zeta one, in the DFT code, 3 runs (1 to 13 atoms): 5 to 310 s each on 8 vCPUs (AMD EPYC)."]}